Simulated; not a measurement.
{"formula": "TaNbIn", "space_group": "I4mm", "property": "optical response and colour of a metal", "method": {"name": "r²SCAN", "program": "dft", "known_error": "In our tests on 21 metals, its reflectance near 633 nm missed the measured one by 4 percentage points in the median, but by 19 to 28 in copper, TiN and AuAl₂, and in an earlier test by 38 in VN."}, "notes": ["The spectrum is that of independent particles, without local fields or spin–orbit coupling. The free electrons' damping isn't calculated, but taken as 0.1 eV. The transitions between bands are smeared by 0.1 eV, and their lifetimes, which would smooth peaks and dips, are left out.", "A reflectance is a flat surface's at normal incidence, and the colour is that of its mirror reflection in daylight. They and ε are means over polarisations. The film is free-standing and has that mean ε, and the sunlight is AM1.5G. The sphere is far smaller than the wavelength, and a value for a range is a mean over photon energy.", "The lowest plasmon is taken as the first energy at which ε₁ rises through zero with an ε₂ under 2, or under 5 if that zero is sharp. The strongest peak of energy loss can lie far higher. Over 8 eV ε₁ often grazes zero, so the plasmon can be many eV wide, and another zero could have counted. Its energy hasn't been tested against measurement."], "values": {"unscreened_plasma_energy_of_free_electrons_eV": 4.22, "least_unscreened_plasma_energy_over_polarisations_eV": 2.41, "polarisation_of_plasmon_and_onset": "across c", "lowest_plasmon_eV": 17.95, "interband_onset_eV": null, "reflectance_percent": {"450 nm": 49, "550 nm": 48, "633 nm": 49, "650 nm": 50}, "permittivity_at_633_nm": {"ε1": 5.1, "ε2": 19}, "interband_ε2": {"0.5 eV": 36, "0.75 eV": 28, "1 eV": 28, "1.25 eV": 24, "1.5 eV": 22, "2 eV": 19, "3 eV": 17, "5 eV": 14}, "colour_CIELAB": {"L*": 75, "a*": 1, "b*": -1, "C*": 2}, "sunlight_absorbed_by_an_opaque_piece_percent": 47, "daylight_through_a_10_nm_film_percent": 24, "width_of_hyperbolic_range_eV": 0.0, "absorption_of_a_small_sphere_in_water_um2_per_um3": {"400 to 700 nm": 11, "700 to 1350 nm": 5.1}, "mean_interband_ε2_from_800_to_2500_nm": 27}, "structure": {"cell": {"a": 3.495, "c": 9.454}, "sites": [["Ta", "2a", 0, 0, 0], ["Nb", "2a", 0, 0, 0.3604], ["In", "2a", 0, 0, 0.6803]], "relaxed_in": "r²SCAN", "starting_structure": "a calculated one from the Alexandria database"}, "ground_state": {"method": "r²SCAN", "program": "dft", "energy_above_hull_meV_per_atom": 85, "magnetic_order": "none"}, "notes_on_the_results": {"notes": ["The free electrons' plasma energy is 4.22 eV (4.9 across c and 2.4 along c). The plasmon is given for light polarised across c, where the crystal conducts best. That polarisation's ε₁ first rises through zero at 1.20 eV, but with an ε₂ of 27 that is too damped to count as a plasmon. The lowest zero that is sharp, or has little loss, is the plasmon at 17.95 eV.", "For light polarised across c, the ε₂ of the transitions between bands is already over 1 at 0.3 eV, the lowest energy that is looked at, so no onset is given. A clear window, in which it stays under 1 just above the plasmon, is looked for only where the plasmon lies under 5 eV.", "At 633 nm, depending on the polarisation, it reflects 51% across c and 45% along c, a contrast of 6 points.", "The absorption of a small sphere of it in water has no strong, clear peak between 0.5 and 5 eV, but rises to 37 μm² per μm³ by 5 eV. The sphere's plasmon needs ε₁ near −3.5 and a small ε₂.", "From 0.33 eV to 1.20 eV, ε₁ is negative for one polarisation and positive for another, and that is the widest of several such stretches. But to count as hyperbolic it has to be larger in size than ε₂ in both, and no such range is 0.05 eV wide. Within that stretch it comes nearest at 0.72 eV, where ε is −17 + 33i across c and 15 + 30i along c."]}, "run_times": {"this_property": ["r²SCAN single point with independent-particle optics (3 atoms, 972 k-points, 486-point k-mesh for the optics, 48 bands, k·p interpolation between the k-points): 50 s on 4 vCPUs (Intel Xeon)."]}}